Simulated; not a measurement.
{"property": "capture of carriers at a defect's level", "host": "Hf₀.₅Zr₀.₅O₂ in hafnia's polar orthorhombic form, with Hf and Zr in alternate (001) planes", "formula": "HfZrO4", "space_group": "Pc", "defect": "Ge on a site of Hf", "symbol": "Ge_Hf", "level": "(0/-1)", "series": ["Capture at the levels of Ge_Hf in Hf₀.₅Zr₀.₅O₂ in hafnia's polar orthorhombic form, with Hf and Zr in alternate (001) planes", "Capture at the (0/-1) level of Ge_Hf in Hf₀.₅Zr₀.₅O₂ in hafnia's polar orthorhombic form, with Hf and Zr in alternate (001) planes, alone and with a neighbouring defect", "Capture at the (0/-1) level of defects on a site of Hf in Hf₀.₅Zr₀.₅O₂ in hafnia's polar orthorhombic form, with Hf and Zr in alternate (001) planes", "Capture at the (0/-1) level of Ge on a cation's site, in several hosts"], "method": "Every value is calculated by DFT, and not measured, in our plane-wave PAW DFT code. Each is under its method's name: the screened hybrid HSE06; DD-r²SCAN, which is r²SCAN with a share of 1/ε∞ = 0.205 of unscreened exact exchange; the middle-range hybrid HISS; or plain r²SCAN, whose gap is too narrow. The cell has 144 sites, on r²SCAN's lattice, with one mean-value k-point and smooth cutoffs centred on 510 eV (HSE06 and HISS) and 540 eV (DD-r²SCAN and r²SCAN). Each charge's start came from a search of many sites, shapes and spins in r²SCAN and HSE06. HSE06 relaxed those starts. To find two states that a downhill path joins, one charge's structure is then given the other charge and relaxed. Each method relaxed both states at those spins, and followed each along the line through the minima, with closed shells kept unpolarised. Lower electronic states were searched for at both minima's structures, and not at the other points. The points take a looser SCF tolerance than the default, which moved a test's energy by under 0.2 meV. Where the carrier leaves its orbital on the defect, the difference of the two curves is extended as a straight line. Levels have Kumagai and Oba's correction (Phys. Rev. B 89, 195205), and count from that method's own band edges. The ions beyond the cell are added, as a second vibration that a point charge displaces, to the relaxation energies, Huang–Rhys factors, light, barriers and cross-sections. Cross-sections follow Alkauskas, Yan and Van de Walle (Phys. Rev. B 90, 075202), on each method's anharmonic curves. All take HSE06's electron–phonon coupling with the bands within 26 meV of the edge, uncorrected for the cell's charge, and a point charge's Sommerfeld factor at HSE06's harmonic mean mass. That analysis is by our own code. There is no spin–orbit coupling, dispersion term, vibrational entropy or narrowing of the gap by vibrations.", "lab_check": {"result": "This kind missed most of the marks that were set before it was compared with measurements. Only its levels passed. The figures are HSE06's, mostly for Si, Ge and GaN, and no gate oxide or silicon nitride was checked.", "levels": "Passed in HSE06 and DD-r²SCAN, and missed in the other two. 55 of 57 were found, and missed by 0.13 eV on average (10% of the gap), and by up to 0.67. DD-r²SCAN's missed by 0.13, HISS's by 0.18 and r²SCAN's by 0.28. Differences within a host missed by 0.14 eV, which is 90% of their mean size, though those over 0.2 eV had the right sign in 93% of pairs. The only three in oxides (Ga₂O₃ and ZnO) were all about 0.4 eV too shallow (34 to 71% of their depth). HSE06's gaps of GaN and AlN are 8% too narrow, and the other hybrids' 5 to 16% too wide. Oxides' gaps may be further off.", "relaxation_energies": "Missed. 20 were too large by 0.17 eV on average (53% of the measured mean), as an offset and not a factor, and the other hybrids' were larger still. In GaN about 0.07 eV of that comes from how the measured ones are defined. Changes within a host were good to 28%, and those over 0.1 eV had the right sign in 96% of pairs. Ten phonon energies were 37% too low, largely as they leave out the ions beyond the cell.", "light": "Missed. All 16 energies were too low, by 0.45 eV on average (17%; DD-r²SCAN's missed by 12% and HISS's by 11%) and by up to 1.3 in ZnO, though changes over 0.2 eV within a host all had the right sign. Ten widths in GaN were within 11% on average, but their order was unreliable.", "cross_sections": "Missed badly. 30 of 44 got a value. The 16 that release under three times their relaxation energy were off by a median factor of 10, and by up to 10⁵. The other 14 were off by a median factor of about 6,000, and by up to 10¹⁰ or more, nearly all too low, as were all 7 at attractive centres.", "barriers": "Missed. The cross-sections' own had a value for only 11, which missed by 0.02 eV on average, or as much as their size. Of the 16 classical barriers on the curves, 8 were under 0.1 eV, and the rest were 0.12 to 2.3 eV. So a high barrier or a small cross-section here doesn't show that the real capture is slow."}, "known_error": "A random sample, of 69 levels of 25 defects, was repeated in HSE06 in a cell about twice as large, at one k-point. In gaps over 2 eV the levels moved by 0.3% of the gap on average, the relaxation energies by 1.5% of their mean and the barriers by 5% of theirs. In narrower gaps those were 1.3%, 7% and 27%, the last mostly in a few cases. Cross-sections typically moved under twofold, but at worst by over 10⁵ (in Ge). By the later, fuller set of those repeats, about one in nine distances between the minima, and one in seven Huang–Rhys factors, moved by 10% or more. Searching 26 crossings in all coordinates changed their barriers by about 20% of their mean, and lowered 5 by over 0.1 eV. In a small cell, VASP's HSE06 repeated 172 sums of the two relaxation energies to 0.3% of their mean in the wider gaps, and to 0.5% in the narrower. In one more it ended in another electronic state, and was 55% higher. A barrier that rests on an extended curve is rough. Searching 47 defects again, with three times the random moves, found a state that was over 0.1 eV lower at 5 of their 154 stable charges (3%), all in oxides.", "definitions": "Q is the mass-weighted distance along the straight line from the higher charge's minimum (x = 0) to the lower's (x = 1). A charge's relaxation energy is its energy at the other's structure above its own minimum. Its phonon energy is from the cell's curvature along Q about that minimum, and its Huang–Rhys factor counts the phonons in its relaxation. A barrier on the curves is the least classical energy at which the two states meet, with the carrier at its band's edge. Tunnelling or a crossing off the line can make a real activation energy far lower, and a repulsive centre's field adds to it. Marcus's is (released − λ)²/4λ, for the mean relaxation energy λ, where the two are within twofold. A capture is inverted if it releases more than the final charge's relaxation energy. Light's energies are vertical ones, between the level and that band's edge. They're given where they lie in the gap and both charges keep the carrier on the defect, and don't show that it glows. A width is at half height, for a Gaussian. It takes one vibration along the line for all those in the cell, and so is narrower than they would give wherever soft and stiff ones both take part. A cross-section is for direct capture by many phonons alone, into one final structure, and is the coefficient over √(3kT/m), with the density-of-states mass. It leaves out capture through excited or hydrogen-like states, other vibrations, Auger capture and light, so a real one can be far larger. The carrier is taken to be in its band, though many oxides trap holes by themselves. A host's atom between the sites, with an empty site beside it, has sometimes just swung aside by about 1 Å, with its bonds whole. A small v is a vacancy.", "notes_with_values_in_HSE06_unless_they_name_another_method": ["In this host HSE06 traps a hole with no defect, about 0.35 eV from its band's edge. So a defect binds one only by as much as its level is deeper than that.", "Some of these results are doubtful; see the notes after them."], "band_gap_eV": {"HSE06": 5.62, "DD-r²SCAN": 6.33, "HISS": 6.49, "r²SCAN": 4.47}, "level_above_valence_band_eV": {"HSE06": 4.18, "DD-r²SCAN": 4.56, "HISS": 4.85, "r²SCAN": 3.33}, "distance_between_the_minima_u½Å": {"HSE06": 4.6, "DD-r²SCAN": 4.89, "HISS": 5.0, "r²SCAN": 4.4}, "longest_move_of_an_atom_Å": {"HSE06": 0.62, "DD-r²SCAN": 0.66, "HISS": 0.67, "r²SCAN": 0.62}, "part_of_each_relaxation_energy_from_ions_beyond_the_cell_eV": 0.29, "states": [{"charge": 0, "net_spin_μB": 0, "structure_in_HSE06": "One Ge lies on a 7-fold site of Hf, with 6 O at 1.85 to 2.20 Å.", "relaxation_energy_eV": {"HSE06": 1.84, "DD-r²SCAN": 1.98, "HISS": 2.12, "r²SCAN": 1.63}, "phonon_energy_meV": {"HSE06": 39, "DD-r²SCAN": 40, "HISS": 42, "r²SCAN": 38}, "Huang_Rhys_factor": {"HSE06": 43.0, "DD-r²SCAN": 46.0, "HISS": 47.0, "r²SCAN": 39.0}}, {"charge": -1, "net_spin_μB": 1, "structure_in_HSE06": "One Ge lies 0.37 Å from a 7-fold site of Hf, with 5 O at 1.85 to 2.39 Å.", "relaxation_is_a_rough_one_from_an_extended_curve_in": "HSE06, DD-r²SCAN, HISS and r²SCAN", "relaxation_energy_eV": {"HSE06": 1.82, "DD-r²SCAN": 2.01, "HISS": 2.18, "r²SCAN": 1.72}, "phonon_energy_meV": {"HSE06": 28, "DD-r²SCAN": 29, "HISS": 29, "r²SCAN": 29}, "Huang_Rhys_factor": {"HSE06": 57.0, "DD-r²SCAN": 63.0, "HISS": 69.0, "r²SCAN": 54.0}}], "electron_capture": {"reaction": "Ge_Hf(0) + e⁻ → Ge_Hf(-1)", "centre": "neutral", "energy_released_eV": {"HSE06": 1.44, "DD-r²SCAN": 1.77, "HISS": 1.65, "r²SCAN": 1.14}, "barrier_rests_on_an_extended_curve_in": "HSE06, DD-r²SCAN, HISS and r²SCAN", "barrier_on_the_curves_eV": {"HSE06": 0.04, "DD-r²SCAN": 0.01, "HISS": 0.06, "r²SCAN": 0.08}, "Marcus's_barrier_eV": {"HSE06": 0.02, "DD-r²SCAN": 0.01, "HISS": 0.03, "r²SCAN": 0.04}, "absorbed_light_that_frees_the_carrier_eV": {"HSE06": 3.28, "DD-r²SCAN": 3.75, "HISS": 3.77, "r²SCAN": 2.76}, "direct_multiphonon_cross_section_at_300_K_cm²": {"HSE06": 8.5e-16, "DD-r²SCAN": 2e-15, "HISS": 3.6e-16, "r²SCAN": 1.7e-16}, "its_range_among_the_hybrids_in_decades": 0.7, "in_HSE06": {"coupling_eV_per_u½Å": 0.0068, "coupling_taken_at": "Ge_Hf(-1)", "Sommerfeld_factor_at_300_K": 1.0, "coefficient_at_300_K_cm³_per_s": 7.4e-09, "cross_section_cm²": {"150 K": 9.9e-16, "450 K": 7.7e-16}, "its_activation_energy_near_300_K_eV": 0.0}}, "hole_capture": {"reaction": "Ge_Hf(-1) + h⁺ → Ge_Hf(0)", "centre": "attractive", "energy_released_eV": {"HSE06": 4.18, "DD-r²SCAN": 4.56, "HISS": 4.85, "r²SCAN": 3.33}, "barrier_on_the_curves_eV": {"DD-r²SCAN": "over 2.5", "HISS": "over 2.5"}, "Marcus's_barrier_eV": {"HSE06": 0.76, "DD-r²SCAN": 0.83, "HISS": 0.84, "r²SCAN": 0.41}, "emitted_light_eV": {"HSE06": 2.34, "DD-r²SCAN": 2.58, "HISS": 2.72, "r²SCAN": 1.7}, "its_width_at_0_K_eV": {"HSE06": 0.48, "DD-r²SCAN": 0.48, "HISS": 0.48, "r²SCAN": 0.46}, "doubts_on_the_cross_section": "An attractive centre often captures much faster through its hydrogen-like states.", "direct_multiphonon_cross_section_at_300_K_cm²": {"HSE06": "under 1e-24", "DD-r²SCAN": "under 1e-24", "HISS": "under 1e-24", "r²SCAN": 1.3e-22}, "in_HSE06": {"coupling_eV_per_u½Å": 0.046, "coupling_taken_at": "Ge_Hf(-1)", "Sommerfeld_factor_at_300_K": 9.0}}, "agreement_between_methods": {"the_level_lies": {"in the gap's upper half": "HSE06, DD-r²SCAN, HISS and r²SCAN"}, "the_lower_barrier_on_the_curves_is": {"the electron's": "HSE06, DD-r²SCAN, HISS and r²SCAN"}, "the_electron's_capture_is": {"not inverted": "HSE06, DD-r²SCAN, HISS and r²SCAN"}, "the_hole's_capture_is": {"inverted": "HSE06, DD-r²SCAN, HISS and r²SCAN"}, "range_of_λ_among_the_hybrids_as_percent_of_its_mean": 16}, "atoms_in_HSE06": {"orbital_that_takes_the_carrier": "By Löwdin's projections at x = 0.5 and one k-point, which can make like atoms differ, it has 44% on Ge1 (mostly s), 8% on O4 (mostly p), 7% on O1 (mostly p) and 6% on O3 (mostly p), and 3% on the half of the atoms that is furthest from the defect.", "bonds_and_near_distances_that_change_most_Å_from_0_to_-1": ["O3–Ge1 1.925 → 2.651", "O3–Hf1 2.538 → 2.109", "O4–Ge1 1.940 → 2.304", "Zr3–O4 2.518 → 2.194", "O6–Ge1 2.204 → 2.392", "O3–Zr1 2.289 → 2.159"], "columns": "atom | place at x = 0, in Å from the defect's middle | move to x = 1, in Å | moments at x = 0 and 1, in μB | Bader charges likewise", "nearest_atoms": ["Ge1 | 0.00 0.00 0.00 | -0.05 0.19 0.01 | 0.00 0.44 | 2.54 1.95", "O1 | -1.00 1.33 -0.81 | 0.00 0.25 0.04 | 0.00 0.09 | -1.36 -1.35", "O2 | 0.38 0.86 1.62 | -0.01 0.03 0.06 | 0.00 0.04 | -1.35 -1.36", "O4 | -1.34 -1.06 0.91 | -0.23 -0.05 0.22 | 0.00 0.09 | -1.35 -1.33", "O5 | 1.57 0.89 -0.78 | 0.00 -0.04 -0.03 | 0.00 0.07 | -1.36 -1.36", "O6 | 1.19 -1.45 1.16 | -0.03 -0.06 0.02 | 0.00 0.04 | -1.36 -1.35", "Zr1 | 2.12 -0.11 -2.61 | 0.02 -0.08 -0.04 | 0.00 0.01 | 2.74 2.75", "Hf1 | 2.50 -2.51 -0.08 | -0.02 0.04 -0.07 | 0.00 0.01 | 2.77 2.78", "Zr3 | -3.12 -0.10 2.42 | 0.02 -0.05 -0.03 | 0.00 0.01 | 2.73 2.73"]}, "curves_in_HSE06": {"columns": "x | Q in u½Å | the cell's energy in eV above its own minimum, of Ge_Hf(0) | of Ge_Hf(-1). Brackets mark a point that the curve leaves out, as one charge's electrons are changing their state there or before it, and a dash one that wasn't obtained.", "points": ["-0.60 | -2.76 | 2.661 | –", "-0.48 | -2.20 | 1.453 | –", "-0.34 | -1.58 | 0.643 | –", "-0.22 | -1.02 | 0.234 | (1.691)", "0.00 | 0.00 | 0.000 | (1.428)", "0.17 | 0.77 | 0.086 | 1.114", "0.33 | 1.53 | 0.291 | 0.765", "0.50 | 2.30 | 0.560 | 0.453", "0.67 | 3.07 | 0.864 | 0.210", "0.83 | 3.84 | 1.192 | 0.055", "1.00 | 4.60 | 1.551 | 0.000", "1.27 | 5.84 | 2.238 | 0.159", "1.52 | 6.98 | 3.062 | 0.619", "1.76 | 8.12 | 4.133 | 1.415", "2.02 | 9.28 | 5.548 | 2.612"]}, "host_crystal": {"primitive_cell_Å": ["0.0000 5.0511 0.0000", "-0.0077 0.0000 5.0781", "5.2654 0.0000 -0.0080"], "supercell_matrix": [[-2, 1, -1], [1, -2, -1], [-1, -2, 1]], "nearest_image_Å": 12.5, "means_over_directions_in_r²SCAN": {"optical_permittivity": 4.88, "static_permittivity": 23.6, "mean_longitudinal_optical_phonon_meV": 83}, "masses_of_one_band_and_valley_in_HSE06": {"electron": {"density_of_states": 1.8, "harmonic_mean": 1.8}, "hole": {"density_of_states": 2.5, "harmonic_mean": 1.7}}}, "notes_on_the_results": {"notes_with_values_in_HSE06_unless_they_name_another_method": ["Ge_Hf(-1) is never the lowest charge (a negative U), by at least 0.29 eV: 0 and -2 are equal at 3.89 eV from the valence band's edge.", "In HSE06, DD-r²SCAN, HISS and r²SCAN an atom moves by over 0.6 Å, so one straight vibration describes the change only roughly.", "In DD-r²SCAN and HISS the bound on the hole's barrier holds only on this straight line. Two parabolas with the mean relaxation energy would cross at under half that height, so a bent path may be far lower."]}, "run_times": ["HSE06 relaxation and search for lower electronic states in our DFT code, 3 runs (144 atoms): 25 to 40 s each on one H100.", "HSE06 in our DFT code: both charges' relaxations, the points of both curves, and the searches for lower electronic states (144 atoms): 207 s on one H100.", "HSE06 relaxation of the perfect supercell, and band edges in the primitive cell, in our DFT code (144 atoms): 24 s on one H200.", "HSE06 electron–phonon couplings with the band edges in our DFT code (144 atoms): 97 s on one H100.", "DD-r²SCAN in our DFT code: both charges' relaxations, the points of both curves, and the searches for lower electronic states (144 atoms): 294 s on one H100.", "DD-r²SCAN relaxation of the perfect supercell, and band edges in the primitive cell, in our DFT code (144 atoms): 24 s on one H200.", "HISS in our DFT code: both charges' relaxations, the points of both curves, and the searches for lower electronic states (144 atoms): 371 s on one H100.", "HISS relaxation of the perfect supercell, and band edges in the primitive cell, in our DFT code (144 atoms): 34 s on one H200.", "r²SCAN in our DFT code: both charges' relaxations, the points of both curves, and the searches for lower electronic states (144 atoms): 886 s on 32 vCPUs (AMD EPYC 9755).", "r²SCAN relaxation of the perfect supercell, and band edges in the primitive cell, in our DFT code (144 atoms): 17 s on 32 vCPUs (AMD EPYC)."]}